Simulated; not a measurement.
{"formula": "BaEuCu2S2F2", "space_group": "P4mm", "property": "magnetocrystalline anisotropy and orbital moments", "method": {"name": "r²SCAN with spin–orbit coupling, by second variation with a local stand-in for r²SCAN's exchange–correlation kernel in the spins' response, and then self-consistently", "program": "dft", "known_error": "On insulators of Gd and Eu in our tests, the results that passed our checks missed the measured anisotropy by up to 0.4 meV for each such atom."}, "notes": ["These values belong to the calculated collinear order, which may well not be the real one, and another order would have others.", "The finest k-mesh has 1,176 points, with 87 empty bands and a smearing of 0.05 eV.", "The remaining notes are on the crystal's structure and ground state.", "r²SCAN can make the volume of a compound of divalent Eu 5% too small.", "r²SCAN puts europium's filled 4f states too high, so the real gap may be much wider than r²SCAN's.", "r²SCAN can choose the wrong magnetic order, or give one to a crystal that really has none."], "caution": "Some of these results are doubtful; see the notes after them.", "structure": {"cell": {"a": 3.995, "c": 8.841}, "sites": [["Ba", "1a", 0, 0, 0], ["Eu", "1b", 0.5, 0.5, 0.3542], ["Cu", "2c", 0.5, 0, 0.663], ["S", "1a", 0, 0, 0.5125], ["S", "1b", 0.5, 0.5, 0.8183], ["F", "2c", 0.5, 0, 0.1904]], "relaxed_in": "r²SCAN", "starting_structure": "a calculated one from the Open Quantum Materials Database"}, "values": {}, "ground_state": {"method": "r²SCAN", "program": "dft", "energy_above_hull_meV_per_atom": 47, "magnetic_order": "ferromagnetic", "kind_of_order_is_decided_in_this_method": false}, "notes_on_the_results": {"notes": ["None of the figures below is given as a value, since it is an oxide, a chalcogenide or a halide of Eu with under 0.5 eV of gap in r²SCAN, which is often false, as semilocal functionals put Eu's filled f levels too high, and then spoils the anisotropy.", "Spin–orbit coupling is added to the collinear state by second variation, and then self-consistently. In r²SCAN the spin moments within atomic spheres are Eu 6.72 μB. The net spin moment gives μ₀M = 0.58 T. Without spin–orbit coupling, and on a rough k-mesh, the gap is about 0.5 eV. With the coupling, the narrowest in the self-consistent runs is 0.23 eV.", "The spins come out lying in the plane at right angles to c. Along c they cost 0.158 meV per magnetic atom more, so K = −0.179 MJ/m³, to within about 0.046 from the k-points and their smearing.", "Orbital moments within atomic spheres, in second variation, with the spins along c and then along a, and positive where parallel to the atom's spin: Eu −0.035 and −0.034 μB.", "The remaining notes are on the crystal's structure and ground state.", "The magnetic order is undecided, since the lowest states are too close to rank with confidence."]}, "run_times": {"this_property": ["r²SCAN single point with force-theorem magnetic anisotropy (8 atoms, 147 k-points, spin-polarised): 2.4 min on 4 vCPUs (Intel Xeon).", "r²SCAN single point with force-theorem magnetic anisotropy (8 atoms, 147 k-points, 1,176-point k-mesh for the non-self-consistent bands, spin-polarised): 70 s on 16 vCPUs (Intel Xeon).", "pymatgen, Ewald sums of magnetic dipoles: 1 s on 4 vCPUs (AMD EPYC).", "r²SCAN+SOC single point, 2 runs (8 atoms, 1,176 k-points): 10 to 52 min each on 16 vCPUs (Intel Xeon).", "Together these used 17 vCPU-hours."]}}